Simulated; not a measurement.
{"formula": "Fr6Co2O5", "space_group": "Cm", "property": "Bader charges", "method": {"name": "r²SCAN+U+rVV10 (U = 2.3 eV on Co), with Bader's analysis of the density", "program": "our DFT code", "known_error": "In our tests on over 100 crystals, our DFT code's and VASP's mean charges of an element differed by 0.01 e in the median, and by about 0.3 e at most, in perchlorates, where our DFT code's match a calculation with all the electrons."}, "notes": ["A Bader charge is not an oxidation state: in a salt it's usually smaller, and in an alloy it also counts how the atoms share the space.", "Our own script averages the atoms' charges, and gives any maximum of the density on a bond between two like atoms of a non-metal or metalloid to those atoms.", "The values leave out spin–orbit coupling.", "The remaining notes are on the crystal's structure and ground state.", "Nearly all the compounds of Fr from which the hull is built are copies of like elements' compounds, so a missing competing phase is likelier than usual.", "In our tests on oxides, the gap in r²SCAN with a U missed measured ones by 0.5 eV on average, and was about as often too wide as too narrow.", "r²SCAN+U+rVV10 can choose the wrong magnetic order, or give one to a crystal that really has none."], "values": {"mean_charges_e": {"Fr": 0.79, "Co": 1.04, "O": -1.36}, "mean_basin_volumes_Å3": {"Fr": 37.4, "Co": 16.4, "O": 17.6}}, "structure": {"cell": {"a": 7.507, "b": 12.489, "c": 7.414, "beta": 96.58}, "sites": [["Fr", "2a", 0, 0, 0], ["Fr", "2a", 0.2885, 0, 0.5987], ["Fr", "4b", 0.1394, 0.2877, 0.8055], ["Fr", "4b", 0.1377, 0.2623, 0.3064], ["Co", "2a", 0.4397, 0, 0.1207], ["Co", "2a", 0.8337, 0, 0.5011], ["O", "2a", 0.6149, 0, 0.3343], ["O", "4b", 0.3503, 0.1292, 0.0343], ["O", "4b", 0.4303, 0.3703, 0.5759]], "relaxed_in": "r²SCAN+U+rVV10 (U = 2.3 eV on Co)", "starting_structure": "a guess, made by putting other elements into another crystal's structure, with its cell estimated from like compounds, by learned potentials and a fit to DFT's volumes"}, "ground_state": {"method": "r²SCAN+U+rVV10", "program": "our DFT code", "energy_above_hull_meV_per_atom": 9, "magnetic_order": "antiferromagnetic"}, "run_times": {"this_property": ["Our DFT code, r²SCAN+U+rVV10 single point with Bader charges (26 atoms, 64 k-points, spin-polarised): 11 min on 16 vCPUs (Intel Xeon)."]}}